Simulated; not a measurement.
{"formula": "Pt3CuAu2", "space_group": "P-3m1", "property": "relaxed structure and formation energy", "method": {"name": "r²SCAN", "program": "dft", "known_error": "On alloys and other crystals with few anions or none in our tests, it missed measured formation enthalpies by 0.05 eV per atom and volumes by 1.5% on average. Its competing phases and elements may have used any of our builds. Put on one zero, their energies agreed within 0.13 meV per atom in nine of ten, but about one magnetic run in fifty ended in another state."}, "notes": ["A learned potential took the relaxation's first steps, and DFT finished it. No distortion of lower symmetry was looked for, except any that an order of spins or orbitals brings, so the crystal may be unstable against one.", "The values with spin–orbit coupling rest on a further run, with no atom moved. All the others leave it out.", "The hull is built from a list of measured and predicted phases of these elements, in the same method. Most of those were relaxed by a learned potential and then loosely by DFT, which in a few left the potential's cell as it was.", "In our tests the cohesive energies of 22 transition metals missed by 0.4 eV per atom on average, and a compound carries its elements' errors in proportion.", "The states at the Fermi level are averaged over about 0.1 eV.", "A label such as Pt1 counts that element's sites, in the structure's order.", "The formation energy is relative to fcc Pt, fcc Cu and fcc Au.", "Our list of phases has no other structure of this formula, so none was compared."], "values": {"formation_energy_eV_per_atom": -0.046, "energy_above_hull_meV_per_atom": 48, "cohesive_energy_eV_per_atom": 4.68, "band_gap_eV": 0.0, "states_at_fermi_level_per_eV_per_atom": 0.46, "unenhanced_sommerfeld_coefficient_mJ_per_K2_per_mol_of_atoms": 1.09, "density_g_per_cm3": 18.7, "volume_Å3_per_atom": 15.43, "magnetic_order": "none", "formation_energy_with_spin_orbit_eV_per_atom": -0.046, "band_gap_with_spin_orbit_eV": 0.0, "states_at_fermi_level_with_spin_orbit_per_eV_per_atom": 0.48, "dimensions_of_bonding": 3, "is_polar": false, "nearest_neighbours_Å": {"Pt–Cu": 2.61, "Au–Au": 2.79, "Pt–Pt": 2.79}, "neighbours": {"Pt1": "6 Pt at 2.79 Å and 6 Au at 2.88 Å [cuboctahedron]", "Pt2": "3 Cu at 2.61 Å, 6 Pt at 2.79 Å and 3 Au at 2.90 Å [cuboctahedron]", "Cu": "6 Pt at 2.61 Å and 6 Cu at 2.79 Å [cuboctahedron]", "Au": "6 Au at 2.79 Å and 6 Pt (3 at 2.88 and 3 at 2.90 Å) [cuboctahedron]"}, "lowest_mixture_of_other_formulas": [{"formula": "Pt3Cu", "space_group": "Cmmm", "share_of_atoms": 0.667, "formation_energy_eV_per_atom": -0.141, "structure_is_from": "Alexandria"}, {"formula": "Au", "share_of_atoms": 0.333}], "energy_above_that_mixture_meV_per_atom": 48}, "structure": {"cell": {"a": 2.793, "c": 13.706}, "sites": [["Pt", "1a", 0, 0, 0], ["Pt", "2d", "1/3", "2/3", 0.3503], ["Cu", "1b", 0, 0, 0.5], ["Au", "2d", "1/3", "2/3", 0.8255]], "relaxed_in": "r²SCAN", "before_relaxation": {"source": "a calculated one from the Open Quantum Materials Database", "space_group": "P-3m1", "cell": {"a": 2.814, "c": 13.92}, "sites": [["Pt", "1a", 0, 0, 0], ["Pt", "2d", "1/3", "2/3", 0.3486], ["Cu", "1b", 0, 0, 0.5], ["Au", "2d", "1/3", "2/3", 0.8261]]}}, "notes_on_the_results": {"notes": ["No lower state came from starting with parallel spins. The first, coarse run had moments, which died in the relaxation."]}, "run_times": {"relaxation_and_ground_state": ["The learned potential PET-MAD, first guess at the structure, which DFT may not use (6 atoms): 10 s on 4 vCPUs (AMD EPYC).", "r²SCAN single point, 5 runs (6 atoms): from 7 s (441 k-points, light settings) to 15 s (972 k-points) on 4 vCPUs (AMD EPYC), summing to 53 s.", "r²SCAN relaxation, 2 runs (6 atoms, 441 k-points, spin-polarised, 5 steps): 9 to 12 s each on 16 vCPUs (AMD EPYC).", "r²SCAN single point with band energies (6 atoms, 576 k-points, bands at 231 k-points): 23 s on 4 vCPUs (AMD EPYC).", "r²SCAN single point with density of states (6 atoms, 324 k-points, 2,592-point k-mesh for the density of states): 12 s on 4 vCPUs (AMD EPYC).", "r²SCAN+SOC single point with density of states (6 atoms, 324 k-points, 2,592-point k-mesh for the density of states): 27 s on 16 vCPUs (AMD EPYC).", "Together these used 19 vCPU-minutes."]}}